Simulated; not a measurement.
{"formula": "BaAgGa2", "space_group": "R-3m", "property": "plasma frequency and Fermi velocity", "method": {"name": "r²SCAN", "program": "The DFT code and BoltzTraP2 26.3.1", "known_error": "In our tests on 28 metals, its plasma frequencies missed the measured ones by 13% in the median and were mostly too high, most of all in the magnets Fe and FeSn, at 1.7 and 2.6 times the measured."}, "notes": ["BoltzTraP2 interpolated the bands from 264 irreducible k-points. The sums over the Fermi surface are at 300 K, without spin–orbit coupling. The plasma frequency is Drude's, unscreened. All electrons are taken to have one mean free path λ, which isn't calculated. Correlations that make electrons heavier are left out."], "values": {"plasma_frequency_eV": 4.42, "rms_fermi_velocity_1e5_m_per_s": 5.47, "resistivity_times_mean_free_path_1e-16_ohm_m2": 16.3, "lowest_plasma_frequency_eV": 2.59, "highest_plasma_frequency_eV": 5.09, "resistivity_times_mean_free_path_along_best_axis_1e-16_ohm_m2": 13.1, "resistivity_times_mean_free_path_along_worst_axis_1e-16_ohm_m2": 30.9}, "structure": {"cell": {"a": 4.471, "c": 18.124}, "sites": [["Ba", "3a", 0, 0, 0], ["Ag", "3b", 0, 0, 0.5], ["Ga", "6c", 0, 0, 0.2048]], "relaxed_in": "r²SCAN", "starting_structure": "a calculated one from the Alexandria database"}, "ground_state": {"method": "r²SCAN", "program": "dft", "energy_above_hull_meV_per_atom": 85, "magnetic_order": "none"}, "notes_on_the_results": {"notes": ["The plasma frequency is 5.09 eV in the ab plane and 2.59 along c, with a root mean square of 4.42. On their own k-mesh, these sums have 0.65 states per eV and atom at the Fermi level.", "The resistivity times λ is 13.1 × 10⁻¹⁶ Ω m² in the ab plane and 30.9 along c, with a harmonic mean of 16.3."]}, "run_times": {"this_property": ["r²SCAN single point with band energies, 3 runs (4 atoms, 500 k-points): from 10 s (bands at 98 k-points) to 16 s (bands at 320 k-points) on 4 vCPUs (AMD EPYC), summing to 36 s.", "BoltzTraP2, band interpolation and Boltzmann transport, 2 runs (4 atoms, 4 bands): 10 s (98 irreducible k-points) and 10 s (264 irreducible k-points) on 4 vCPUs (AMD EPYC).", "Together these used 3.7 vCPU-minutes."]}}